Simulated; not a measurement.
{"material": "amorphous B₅₃Si₄₁P₆ oxide", "nominal_atomic_percent": {"B": 19.17, "O": 63.83, "P": 2.17, "Si": 14.83}, "how_its_cells_were_made": "The learned potential PET-MAD-S 1.6 cooled 6 melts of about 100 atoms (starting temperature 4200 to 4500 K) at 110 to 120 K/ps, with its pressure corrected to DFT's, to 45% of their starting temperature, and then to 300 K in a few ps. VASP, in r²SCAN+rVV10 without spin, then relaxed each glass's atoms and volume at 0 K. Springs kept the hot anions from pairing. So fast a quench leaves more disorder than a real glass has, and the composition may really crystallise or unmix.", "cell": "Number 6 of 6. One cell's values scatter about the glass's.", "atoms_in_the_cell": {"B": 18, "O": 62, "P": 2, "Si": 15}, "structure": {"method": "A learned potential's quench, last relaxed in r²SCAN+rVV10 by our DFT code.", "cubic_cell_side_angstrom": 11.363, "positions_angstrom": {"B": [[0.07, 1.8, 1.67], [10.01, 6.42, 1.0], [0.91, 5.49, 11.35], [4.41, 9.9, 5.45], [6.48, 0.1, 8.77], [7.22, 8.79, 2.45], [0.26, 10.67, 1.6], [1.7, 10.81, 7.89], [2.51, 1.48, 7.1], [1.31, 6.24, 5.49], [1.17, 1.45, 9.06], [0.69, 3.1, 10.99], [0.96, 9.1, 11.0], [6.7, 2.66, 1.97], [11.24, 2.92, 3.87], [4.16, 6.91, 8.43], [6.87, 2.45, 8.86], [5.39, 5.73, 6.58]], "O": [[7.72, 3.15, 1.16], [6.92, 8.16, 7.77], [0.7, 9.63, 0.87], [7.38, 3.32, 8.0], [0.19, 5.52, 5.7], [2.17, 6.02, 4.43], [9.26, 6.18, 4.64], [7.73, 11.23, 9.33], [2.3, 10.42, 3.19], [6.66, 1.35, 2.35], [3.65, 3.87, 4.38], [7.04, 2.57, 10.25], [2.23, 8.78, 10.63], [4.32, 8.24, 8.12], [3.29, 6.57, 9.4], [6.68, 11.06, 0.33], [0.24, 0.56, 1.11], [3.29, 9.14, 5.59], [1.13, 4.34, 10.63], [0.84, 9.16, 4.85], [1.84, 2.16, 8.1], [6.04, 5.72, 0.86], [5.77, 3.55, 2.4], [11.05, 5.76, 0.47], [10.94, 1.97, 2.92], [4.56, 6.05, 5.55], [6.14, 1.37, 8.43], [5.54, 9.57, 6.12], [1.15, 3.12, 4.29], [4.48, 10.95, 4.59], [9.38, 5.91, 2.1], [6.57, 7.38, 10.26], [1.61, 7.22, 6.4], [11.28, 8.76, 10.2], [8.09, 8.06, 3.2], [0.64, 2.03, 10.15], [7.05, 5.64, 3.3], [8.82, 1.24, 11.35], [2.7, 0.12, 7.22], [4.44, 5.82, 2.93], [1.39, 9.55, 7.49], [4.31, 7.61, 0.22], [4.6, 11.12, 2.01], [3.14, 1.54, 3.39], [8.94, 8.15, 9.35], [9.22, 4.57, 6.65], [10.21, 3.67, 4.38], [1.93, 6.37, 0.23], [4.94, 5.94, 7.86], [6.63, 5.2, 6.37], [9.37, 3.63, 10.65], [2.96, 2.12, 6.02], [9.15, 10.04, 11.22], [0.92, 0.32, 4.93], [1.01, 0.08, 8.9], [6.54, 8.26, 1.39], [0.42, 2.91, 0.97], [11.25, 10.39, 2.93], [7.01, 10.11, 2.76], [9.52, 7.59, 0.49], [7.95, 5.85, 8.58], [5.64, 10.42, 8.56]], "P": [[8.34, 2.74, 11.15], [0.96, 10.51, 4.05]], "Si": [[5.82, 5.18, 2.37], [6.22, 11.23, 1.88], [2.67, 2.61, 4.52], [7.81, 4.75, 7.4], [8.44, 6.47, 3.29], [5.87, 7.24, 0.34], [3.69, 5.46, 4.33], [2.94, 7.33, 10.79], [5.61, 9.09, 7.65], [1.83, 8.79, 6.13], [9.73, 8.64, 10.65], [3.63, 0.02, 3.29], [7.59, 7.35, 9.0], [10.08, 4.98, 5.34], [8.09, 11.2, 10.9]]}}, "density": {"method": "The volume that VASP's r²SCAN+rVV10 gave after the learned potential's quench.", "known_error": "It was 4% from the measured density (root mean square) in 45 oxide glasses and dense films.", "caution": "Some of these results are doubtful; see the notes after them.", "g_per_cm3": 1.89, "notes_on_the_results": {"caution": ["In this cell, 11% of the volume lies over 2.2 Å from any atom, where another cell of this glass has 2%. Such holes can put the density, the conductivity and the dielectric constants far under a dense film's."]}}, "thermal_conductivity": {"method": "Calculated by the harmonic theory of Allen and Feldman, in r²SCAN+rVV10 without spin, by our plane-wave PAW DFT code. That relaxed the cell's atoms again at its volume, to 0.003 eV/Å, and found its force constants by perturbation theory, at 500 eV and Γ. They were interpolated to 4×4×4 wavevectors, with the long-ranged forces of the Born charges. A mode's diffusivity sums its couplings to the others by the heat flux, and we gave that sum's delta function a Gaussian's standard deviation of 1.8 meV, which is four spacings of the lower half of the modes. The modes have Bose–Einstein statistics, and the structure is frozen at every temperature. Anharmonicity, the long free paths of sound waves, any electrons' heat and a film's interfaces are left out.", "known_error": "It usually reads low, and it failed its check on films. For about 55 bulk oxide glasses at room temperature, it gave a median 0.8 of the measured value, and 0.65 to 1.1 for eight in ten. About a quarter of those were measured as diffusivities, which we multiplied by our own heat capacities. For 19 oxide and nitride films the median was 0.8 too, but that range was 0.5 to 1.6, and it predicted the changes between one laboratory's films no better than assuming none. In–Zn and In–Ga–Zn oxides read 0.45 to 0.75, and no oxide of Hf or Zr could be checked. Other temperatures are nearly unchecked, and the cold values can be much lower still, as Si₃N₄'s was at 100 K.", "at_300_k_w_per_m_k": 0.65, "along_x_y_and_z_at_300_k_w_per_m_k": [0.572, 0.777, 0.601], "by_temperature_w_per_m_k": {"100 K": 0.325, "150 K": 0.442, "200 K": 0.529, "250 K": 0.596, "300 K": 0.65, "400 K": 0.731, "500 K": 0.787, "600 K": 0.827}}, "dielectric_response": {"method": "Perturbation theory in r²SCAN+rVV10 by our DFT code, on a shifted 2×2×2 mesh, with the ions' part from the harmonic modes at Γ. One soft mode can dominate that part in a cell.", "known_error": "These weren't themselves checked against measurements. In 356 oxide cells both constants were a median 2% above those of a method in VASP, whose static constant erred by about 25% against measured oxides. That one was 1.6 to 1.8 times too high for five of nine films with much La or Zr, and only 0.4 to 0.6 of the four highest measured constants, those of Nb₂O₅, SrTa₂O₆, LaLuO₃ and a bismuth borate.", "electronic_dielectric_constant": 2.03, "static_dielectric_constant": 3.35, "mean_born_charges_e": {"B": 2.24, "O": -1.54, "P": 3.14, "Si": 3.25}}, "run_times": ["r²SCAN+rVV10 relaxation, perturbation theory with a field and Allen–Feldman sums in our DFT code (97 atoms): 413 s on 16 vCPUs (AMD EPYC)."]}